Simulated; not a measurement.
{"formula": "MoO3", "space_group": "Cmcm", "property": "Seebeck coefficient against doping and temperature", "of": {"carriers": "electrons"}, "method": {"name": "Boltzmann equation at a constant relaxation time, on r²SCAN's bands with spin–orbit coupling", "program": "The DFT code and BoltzTraP2 26.3.1", "known_error": "In our only tests with gaps over 1 eV in r²SCAN, on three oxides and TiCoSb, whose gaps reach 2.2 eV, it fell short of all 14 measured coefficients, typically by a third."}, "notes": ["BoltzTraP2 interpolated the bands from 585 k-points that symmetry leaves distinct, and misses further points near the edges by about 1 meV.", "Each mass is that of one parabolic band with as many electrons and the same conductivity or Seebeck coefficient.", "The values without an axis are for grains of all orientations side by side.", "While one sign of carrier conducts, the coefficient depends on how the relaxation time changes with energy, and not on its length. The second set of values has scattering in proportion to the density of states, which in doped crystals missed measurements by more, nearly always falling short, and sometimes had the wrong sign.", "The highest power factor is sought among the dopings of 10¹⁷ to 10²¹ per cm³ that give the coefficient the carriers' own sign, and leave the Fermi level within 0.5 eV of the gap.", "Doping only moves the Fermi level in the static crystal's bands, which is crude at 10²¹ per cm³. Phonon drag and polarons are left out, and whether the crystal can be so doped or so heated isn't calculated.", "The remaining notes are on the crystal's structure and ground state.", "A crystal with this formula and space group has been made, but this one began from another, predicted structure, and needn't have the same arrangement of atoms.", "The gap in r²SCAN is typically 20 to 30% too narrow, by our tests."], "caution": "Some of these results are doubtful; see the notes after them.", "structure": {"cell": {"a": 5.577, "b": 5.627, "c": 7.285}, "sites": [["Mo", "4c", 0, 0.0843, 0.25], ["O", "4a", 0, 0, 0], ["O", "8g", 0.2414, 0.2761, 0.25]], "relaxed_in": "r²SCAN", "starting_structure": "a guess, made by putting other elements into another crystal's structure, and relaxing or resizing it with learned potentials"}, "values": {"net_doping_per_cm3": [1e+18, 1e+19, 1e+20, 1e+21], "seebeck_coefficient_microvolt_per_K": {"300 K": [-576, -383, -211, -56], "600 K": [-677, -479, -284, -101], "900 K": [-719, -521, -324, -133]}, "seebeck_coefficient_with_scattering_by_density_of_states_microvolt_per_K": {"300 K": [-431, -242, -113, -47], "600 K": [-594, -399, -222, -86], "900 K": [-670, -472, -281, -115]}, "seebeck_coefficient_by_axis_microvolt_per_K": {"a": {"300 K": [-582, -389, -217, -57], "600 K": [-681, -483, -288, -103], "900 K": [-722, -524, -327, -135]}, "b": {"300 K": [-587, -394, -220, -57], "600 K": [-683, -485, -289, -104], "900 K": [-724, -526, -328, -136]}, "c": {"300 K": [-572, -379, -208, -55], "600 K": [-674, -476, -282, -100], "900 K": [-717, -519, -322, -132]}}, "conductivity_over_relaxation_time_1e18_per_ohm_m_s": {"300 K": [0.048, 0.48, 4.7, 44], "600 K": [0.046, 0.46, 4.5, 43], "900 K": [0.044, 0.44, 4.4, 42]}, "conductivity_over_relaxation_time_by_axis_1e18_per_ohm_m_s": {"a": {"300 K": [0.022, 0.22, 2.2, 21], "600 K": [0.021, 0.21, 2.1, 21], "900 K": [0.021, 0.21, 2.1, 20]}, "b": {"300 K": [0.021, 0.21, 2.2, 22], "600 K": [0.022, 0.22, 2.2, 22], "900 K": [0.022, 0.22, 2.2, 21]}, "c": {"300 K": [0.1, 1.0, 9.7, 89], "600 K": [0.093, 0.93, 9.2, 86], "900 K": [0.089, 0.89, 8.8, 83]}}, "undoped_seebeck_coefficient_microvolt_per_K": {"900 K": -524}, "undoped_seebeck_coefficient_with_scattering_by_density_of_states_microvolt_per_K": {"900 K": -924}, "undoped_seebeck_coefficient_by_axis_microvolt_per_K": {"a": {"900 K": -118}, "b": {"900 K": -86}, "c": {"900 K": -836}}, "undoped_conductivity_over_relaxation_time_1e18_per_ohm_m_s": {"900 K": 0.00026}, "undoped_conductivity_over_relaxation_time_by_axis_1e18_per_ohm_m_s": {"a": {"900 K": 0.00016}, "b": {"900 K": 0.00017}, "c": {"900 K": 0.00044}}, "undoped_carriers_of_each_sign_per_cm3": {"900 K": 4300000000000000.0}, "fermi_level_above_the_conduction_band_bottom_eV": {"300 K": [-0.09, -0.03, 0.05, 0.19], "600 K": [-0.25, -0.13, -0.01, 0.18], "900 K": [-0.44, -0.26, -0.08, 0.16]}, "conductivity_mass_in_electron_masses": {"300 K": [0.59, 0.59, 0.6, 0.64], "600 K": [0.62, 0.62, 0.62, 0.66], "900 K": [0.64, 0.64, 0.65, 0.68]}, "seebeck_mass_in_electron_masses": {"300 K": [1.9, 2.0, 2.3, 1.9], "600 K": [2.1, 2.1, 2.1, 1.8], "900 K": [1.9, 1.9, 1.9, 1.7]}, "highest_power_factor_over_relaxation_time_1e10_W_per_m_K2_s": {"300 K": 25, "600 K": 52, "900 K": 77}, "doping_at_that_power_factor_per_cm3": {"300 K": 3e+20, "600 K": 4e+20, "900 K": 7e+20}, "seebeck_coefficient_at_that_power_factor_microvolt_per_K": {"300 K": -146, "600 K": -162, "900 K": -166}, "gap_of_these_bands_eV": 1.85}, "ground_state": {"method": "r²SCAN", "program": "dft", "energy_above_hull_meV_per_atom": 5, "magnetic_order": "none"}, "notes_on_the_results": {"notes": ["The bands have a gap of 1.85 eV, against a gap of 1.87 eV without spin–orbit coupling.", "Within 0.3 eV of their bottom, the conduction bands have minima at Γ (one valley) and at Γ (one valley, 0.16 eV higher).", "The undoped values hang on the gap, and the coefficient above all on the assumption that electrons and holes have the same relaxation time. At 900 K they hold only for a perfect crystal, since a real one's defects can outnumber so few carriers. At 900 K the coefficient can be tens of μV/K off, since the sums count no state over 18 kT from the Fermi level. At 300 and 600 K the gap is too wide for the sums to give them.", "The remaining notes are on the crystal's structure and ground state.", "The crystal lies 5 meV per atom above another structure of this formula, one built by analogy with a form of WO₃, in space group P-1."]}, "run_times": {"this_property": ["r²SCAN+SOC single point with band energies, 3 runs (8 atoms, 72 k-points): from 5 s (bands at 80 k-points) to 35 s (bands at 293 k-points) on 16 vCPUs, summing to 50 s.", "BoltzTraP2, band interpolation and Boltzmann transport (8 atoms, 9 bands, 585 irreducible k-points): 10 s on 4 vCPUs (AMD EPYC).", "BoltzTraP2, band interpolation and search for valleys (8 atoms, 9 bands, 585 irreducible k-points): 6 s on 4 vCPUs (AMD EPYC).", "Together these used 14 vCPU-minutes."]}}